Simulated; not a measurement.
{"step": "Ta((CH3)3CNH)(NH)* + H* → Ta(NH)* + (CH3)3CNH2*", "face": "ε-TaN(10-11)", "about": "Part of a network of reactions for the thermal atomic layer deposition of TaN on itself. The slab was cut from the crystal at rev-vdW-DF2's lattice (a = 5.210, c = 2.913 Å), and is 9.2 Å thick, with its lowest 58% of atoms held and N outermost. In rev-vdW-DF2 it had the lowest surface energy of 12 endings with the film's own formula, of 4 low-index faces that aren't polar, each in its smallest cell. In rev-vdW-DF2's tests of this slab with Cl, CO and an adatom, a finer k-mesh than the energies' moved an energy of adsorption by up to 0.02 eV (0.7%), a wider cell (where the site was the same) by 0.006 eV (0.3%), and more held layers by 0.03 eV (1.1%), where the percentages are of those energies' mean size. Vibrations are taken on a rigid slab, so by the reduced mass the stretch of a bond to one of its N, other than H's, can be a quarter or more too low. The film is taken to be this form of the crystal, though it may grow in another, or be amorphous.", "method": "Plane-wave PAW DFT in our DFT code. rev-vdW-DF2 made the structures and vibrations, from starts that learned potentials proposed, and r²SCAN+rVV10, optB88-vdW and RPBE are single points on those structures. optB88-vdW is close kin to rev-vdW-DF2, so their agreement shows little, and RPBE has no dispersion, so it binds large fragments too weakly. A star marks what is adsorbed. Each fragment is alone in its cell on a clean face, where a film that grows is crowded and rough. Energies are electronic, with no zero-point energy unless they say so. The slab is Ta48N48, with its lowest 56 atoms held, in a cell of 1.12 nm² by 27.5 Å, with a dipole correction. Its k-mesh is 2×2 shifted for structures and 3×3 shifted for energies, which are extrapolated from a Gaussian smearing of 0.2 eV. Each energy had a search for lower electronic states. rev-vdW-DF2's also tested for a magnet, and the other methods have spin only where it found one. Wavenumbers are with the slab held still, so by the reduced mass the stretch of a bond to one of its atoms is too low, by up to about half where that atom is much the lighter. Reactants and products are each at their lowest found, and apart, from runs that aren't among those timed here. Atoms count as bonded within 1.22 times the sum of their covalent radii plus 0.1 Å, and hollows of different stacking aren't told apart.", "search": "The learned potential PET-MAD began 36 scans and 80 guesses with the bonds half made, and refined the lowest, which it also tried at 24 other places. Another learned potential climbed from 32 copies of the lowest tops. DFT tried 1 of the lowest paths, and a lower one may exist. Moves between sites and conformers are taken to be faster than the step. One calculator jumped between all these structures, which is the likely cause of any warning on its trajectory's energy.", "known_errors": ["Against 15 barriers of small molecules on Ru, Rh, Ir and NiAl, derived from measurements (three are those of functionals that match molecular beams, one of them RPBE), the mean absolute error was 0.41 eV (46% of the mean size) in rev-vdW-DF2, 0.50 (55%) in r²SCAN+rVV10, 0.35 (39%) in optB88-vdW and 0.16 (18%) in RPBE. On average rev-vdW-DF2 put the 7 from the gas 0.56 eV (77%) too low, the 5 splittings on the surface 0.29 eV (31%) too low and the 3 recombinations 0.28 eV (22%) too high. In rev-vdW-DF2, 29 differences between them of over 0.2 eV (0.87 on average) were 58% off, and 86% had the right sign. So rev-vdW-DF2 missed our pass mark (0.2 eV and 25%, with differences under 50% off and 85% right in sign). RPBE met it. Trends between faces are barely tested. No measured case had a halogen, a precursor or a large ligand, or was on Mo or a silicide.", "In all 26 whole reactions that were checked against tabulated enthalpies (of metal halides, carbonyls and RuO₄), all four methods put the way from the gaseous precursor to the film too far uphill, by a mean 1.6 to 1.9 eV a molecule (47% to 57% of the mean size). Their spread doesn't show this error, and how it's shared among the steps is unknown.", "A random 162 steps were searched again on PET-MAD alone, about three times as hard and from another seed. In rev-vdW-DF2 its top was over 0.1 eV lower (about 14% of a typical barrier) in 24, and that much higher in 11. Only 10 of the lower ones were converged saddles that lead to the products, and those were at most 0.5 eV lower.", "As a test of the program alone, VASP made r²SCAN+rVV10 single points on the same structures for 1099 steps of smaller fragments without spin. Its barriers differed from our DFT code's by a mean 0.004 eV (0.6% of their mean size), and by at most 0.03."], "outcome": "The top is a saddle that was converged on DFT's forces, with a negative curvature along its mode. DFT relaxations from its two sides gave the structures before and after it. Those could stop at 0.05 eV/Å, so either may be a shelf and no true minimum. It's the highest point of a path of several stages, not all of which DFT followed.", "top_above_the_reactants_eV": {"r²SCAN+rVV10": 3.0, "optB88-vdW": 2.92, "RPBE": 2.36}, "reaction_energy_eV": {"rev-vdW-DF2": 1.08, "r²SCAN+rVV10": 1.18, "optB88-vdW": 1.1, "RPBE": 0.93, "range": "0.25 eV, 23% of their mean size (0.10 eV without RPBE)", "signs": "agree"}, "rates": {"about": "By transition-state theory, at kT/h over the highest in free energy of the top and the two sides, with no tunnelling, diffusion or count of equivalent paths. Where two fragments meet, a constant is per site, and is to be multiplied by both coverages. The adsorbate's atoms vibrate harmonically on a rigid slab, with imaginary modes and those under 50 cm⁻¹ raised to that, which understates the entropy of what is loosely bound.", "°C": [200, 300, 400], "forward": {"rev-vdW-DF2_zero_point_change_to_the_top_eV": 0.08, "rev-vdW-DF2_prefactor_over_the_top_at_300_°C_per_s": "6.2e+13", "log10_rate_constant_per_s": {"rev-vdW-DF2": [-17.1, -11.7, -7.8], "r²SCAN+rVV10": [-19.1, -13.3, -9.2], "optB88-vdW": [-18.2, -12.5, -8.6], "RPBE": [-12.2, -7.6, -4.4], "range": [6.9, 5.7, 4.8], "range_without_RPBE": [2.0, 1.6, 1.4]}}, "backward": {"rev-vdW-DF2_zero_point_change_to_the_top_eV": -0.07, "rev-vdW-DF2_prefactor_over_the_top_at_300_°C_per_s": "3.6e+13", "log10_rate_constant_per_s": {"rev-vdW-DF2": [-4.2, -1.0, 1.2], "r²SCAN+rVV10": [-5.2, -1.8, 0.5], "optB88-vdW": [-5.1, -1.7, 0.6], "RPBE": [-1.0, 1.6, 3.5], "range": [4.2, 3.4, 3.0], "range_without_RPBE": [1.0, 0.8, 0.7]}}}, "in_rev-vdW-DF2": {"apart": {"Ta((CH3)3CNH)(NH)*": "Ta to 1 N and 4 Ta; N to 1 Ta (×2)", "H*": "H to 2 Ta", "Ta(NH)*": "Ta to 1 N and 4 Ta; N to 2 Ta", "(CH3)3CNH2*": "N to 1 Ta"}, "along_the_path": {"before": {"eV_against_the_top_on_the_structures_mesh": -1.11, "parting_Ta1–N15_Å": 2.31, "forming_N15–H19_Å": 1.03, "bonded": "Ta to 2 N and 4 Ta; N to 1 Ta"}, "top": {"eV_against_the_top_on_the_structures_mesh": 0.0, "parting_Ta1–N15_Å": 3.31, "forming_N15–H19_Å": 1.03, "bonded": "Ta to 2 N and 4 Ta; N to 1 Ta"}, "after": {"eV_against_the_top_on_the_structures_mesh": -1.45, "parting_Ta1–N15_Å": 4.97, "forming_N15–H19_Å": 1.04, "bonded": "Ta to 2 N and 4 Ta; N to 1 Ta (×2)"}}, "at_the_top": {"bonds_to_the_slab_Å": {"Ta1–N(s)": [2.02, 2.04], "Ta1–Ta(s)": [2.82, 2.88, 2.99, 3.38], "N17–Ta(s)": [2.18]}, "own_bonds_Å": {"C2–C6": 1.53, "C6–C7": 1.54, "C6–C11": 1.53, "C6–N15": 1.48, "Ta1–N17": 1.92}, "bader_charge_e": 0.52, "bader_charges_e": {"Ta1": 1.55, "C2": 0.02, "C6": 0.37, "C7": 0.02, "C11": -0.03, "N15": -1.0, "N17": -1.41}, "work_function_eV": {"clean": 4.28, "with_it": 3.07}, "d_band_centre_of_the_bonded_atoms_when_clean_eV": 0.95, "largest_move_of_a_slab_atom_Å": 0.19, "wavenumbers_cm-1": "113i 34 45 62 72 80 83 122 148 173 240 273 294 317 322 344 367 428 434 435 447 618 716 731 848 884 909 924 933 968 1022 1086 1188 1225 1295 1324 1349 1372 1425 1430 1439 1449 1455 1489 1589 2835 2928 2929 2933 2993 2995 3000 3005 3013 3337 3414 3470", "structure_Å": "Ta1 0.00 0.00 0.96; C2 -3.67 0.05 3.57; H3 -4.48 0.78 3.73; H4 -3.85 -0.81 4.25; H5 -3.74 -0.30 2.53; C6 -2.30 0.68 3.84; C7 -2.22 1.22 5.27; H8 -2.38 0.43 6.01; H9 -2.99 2.00 5.43; H10 -1.23 1.67 5.46; C11 -1.20 -0.37 3.62; H12 -1.39 -0.93 2.68; H13 -0.19 0.10 3.62; H14 -1.19 -1.13 4.42; N15 -2.11 1.74 2.83; H16 -1.24 2.26 2.98; N17 1.75 0.48 1.60; H18 2.58 0.61 2.18; H19 -2.87 2.43 2.90; Ta(s) -1.76 0.25 -1.30; Ta(s) 0.24 -2.38 -0.84; Ta(s) 0.21 2.84 -0.86; N(s) 0.33 0.78 -0.87; Ta(s) 2.44 0.18 -0.44; N(s) -1.34 -1.32 0.16"}}, "run_times": ["a search for a fragment's poses with the learned potential PET-MAD (114 atoms): 961 s on 16 vCPUs (Intel Xeon).", "a search for a step's saddles with the learned potential PET-MAD (115 atoms): 4,967 s on 16 vCPUs (AMD EPYC).", "rev-vdW-DF2 search for a saddle and its ends in our DFT code, with the learned potential PET-MAD choosing the steps (115 atoms): 1,274 s on 16 vCPUs (AMD EPYC).", "rev-vdW-DF2 relaxation of a slab in our DFT code (96 atoms): 72 s on 16 vCPUs (AMD EPYC).", "rev-vdW-DF2 single point on a slab in our DFT code, with a search for lower electronic states, 3 runs (96 to 115 atoms): 88 to 967 s each on 16 vCPUs (AMD EPYC, Intel Xeon).", "r²SCAN+rVV10 single point on a slab in our DFT code, with a search for lower electronic states, 2 runs (96 to 115 atoms): 280 to 762 s each on 16 vCPUs (AMD EPYC, Intel Xeon).", "optB88-vdW single point on a slab in our DFT code, with a search for lower electronic states, 2 runs (96 to 115 atoms): 127 to 206 s each on 16 vCPUs (Intel Xeon).", "RPBE single point on a slab in our DFT code, with a search for lower electronic states, 2 runs (96 to 115 atoms): 103 to 254 s each on 16 vCPUs (Intel Xeon).", "searches for saddles and their ends with a learned potential, and not DFT (115 atoms): 74 s on one shared H100.", "rev-vdW-DF2 force constants of an adsorbate by finite differences in our DFT code, 4 runs (115 atoms): 689 to 2,514 s each on 16 vCPUs (AMD EPYC, Intel Xeon)."]}